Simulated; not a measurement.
{"formula": "MgMnSnS4", "space_group": "Imma", "property": "magnetic ground state among collinear orders", "method": {"name": "r²SCAN", "program": "dft", "known_error": "On metals of V to Ni other than oxides and halides in our tests, it told rightly whether a magnet has a net moment or is an antiferromagnet in 82 of 96, made strong magnets' net moments 14% too large on average, and gave moments to 13 of 22 that have no magnetic order. Its competing phases and elements may have used one too. Put on one zero, their energies agreed within 0.13 meV per atom in nine of ten, but about one magnetic run in fifty ended in another state."}, "notes": ["The moments are spins alone, and a site's is that within a sphere whose radius is about 0.4 of its atom's shortest bond.", "A label such as S1 counts that element's sites, in the structure's order.", "The values with spin–orbit coupling rest on a further run, with no atom moved and the spins started along c. All the others leave it out.", "Plain r²SCAN's moments in the antiferromagnetic metals that we tested were about right where the measured ones are large, but 1 to 2 μB too high where those are about 2 μB or less. Plain r²SCAN also gives moments, small or large, to many metals that have no magnetic order."], "caution": "Some of these results are doubtful; see the notes after them.", "values": {"magnetic_order": "antiferromagnetic", "kind_of_order_is_decided_in_this_method": true, "net_moment_μB_per_formula_unit": 0.0, "site_moments_μB": {"Mn": [4.33, -4.33], "S1": [0.04, -0.04]}, "with_spin_orbit": {"sizes_of_spin_moments_μB": {"Mn": 4.33}}, "without_it_on_the_same_k_points": {"sizes_of_spin_moments_μB": {"Mn": 4.33}}, "list_of_orders": [{"order": "the ground state's order (spins opposed in none of the Mn–Mn pairs at 3.73 Å and all at 6.54 Å)", "energy_meV_per_magnetic_atom": -8.6}, {"order": "spins opposed in all of the Mn–Mn pairs at 3.73 Å and none at 6.54 Å", "energy_meV_per_magnetic_atom": -6.7}, {"order": "spins opposed in none of the Mn–Mn pairs at 3.73 Å and half at 6.54 Å", "energy_meV_per_magnetic_atom": -5.7}, {"order": "spins opposed in half of the Mn–Mn pairs at 3.73 Å and half at 6.54 Å", "energy_meV_per_magnetic_atom": -5.3}, {"order": "parallel spins", "energy_meV_per_magnetic_atom": 0}]}, "structure": {"cell": {"a": 7.475, "b": 7.615, "c": 10.586}, "sites": [["Mg", "4e", 0, 0.25, 0.6424], ["Mn", "4c", 0.25, 0.25, 0.25], ["Sn", "4a", 0, 0, 0], ["S", "8h", 0, 0.0211, 0.2375], ["S", "8i", 0.2387, 0.25, 0.0049]], "relaxed_in": "r²SCAN", "starting_structure": "a calculated one from the Alexandria database"}, "ground_state": {"method": "r²SCAN", "program": "dft", "energy_above_hull_meV_per_atom": 37}, "notes_on_the_results": {"notes": ["By their coarse meshes of k-points, the list's energies can be several meV off.", "Spins are parallel out to 3.74 Å, and opposed in all of the Mn–Mn pairs at 6.52 Å and in none at 7.47 Å. The spins form alternating (001) layers, 5.3 Å apart.", "This is the lowest state found from seven collinear starts. The list's distances and energies, per Mn, are from rougher runs with fewer k-points, on the structure relaxed from parallel spins. With the two compared states relaxed and with the full k-points, this state lies 9.4 meV per Mn below parallel spins. The list leaves out further states, from −4.1 up.", "The ground state's bands, in r²SCAN, touch or overlap only slightly, and that functional can close a real gap."]}}